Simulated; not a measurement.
{"formula": "SrCu2F6", "space_group": "C2/m", "property": "magnetic ground state among collinear orders", "method": {"name": "r²SCAN+U (U = 3 eV on Cu)", "program": "dft", "known_error": "It can choose the wrong order, or give one to a crystal that really has none, and on three antiferromagnets of divalent Cu in our tests, r²SCAN with a U made the strongest coupling 1.3 to 1.9 times the measured one. Its competing phases and elements may have used one too. Put on one zero, their energies agreed within 0.13 meV per atom in nine of ten, but about one magnetic run in fifty ended in another state."}, "notes": ["The moments are spins alone, and a site's is that within a sphere whose radius is about 0.4 of its atom's shortest bond.", "A label such as F2 counts that element's sites, in the structure's order.", "In our tests on five chlorides and bromides, the gap in r²SCAN with a U was up to 1.5 eV too narrow. We have tested no fluoride, whose gap may be several eV too narrow.", "With a U, an order of the d orbitals can distort a crystal far more than it really does."], "caution": "Some of these results are doubtful; see the notes after them.", "structure": {"cell": {"a": 5.592, "b": 8.789, "c": 5.224, "beta": 94.15}, "sites": [["Sr", "2a", 0, 0, 0], ["Cu", "4h", 0, 0.3313, 0.5], ["F", "4i", 0.368, 0, 0.2914], ["F", "8j", 0.1632, 0.1852, 0.7168]], "relaxed_in": "r²SCAN+U (U = 3 eV on Cu)", "starting_structure": "a calculated one from the Alexandria database"}, "values": {"magnetic_order": "antiferromagnetic", "kind_of_order_is_decided_in_this_method": true, "net_moment_μB_per_formula_unit": 0.0, "site_moments_μB": {"Cu": [0.81, -0.81], "F2": [0.05, -0.05]}, "list_of_orders": [{"order": "the ground state's order (spins opposed in all of the Cu–Cu pairs at 2.95 Å, none at 3.14 Å, all at 5.20 Å and none at 5.23 Å)", "energy_meV_per_magnetic_atom": -1.5}, {"order": "spins opposed in all of the Cu–Cu pairs at 2.95 Å, none at 3.14 Å, all at 5.20 Å and all at 5.23 Å", "energy_meV_per_magnetic_atom": -1.5}, {"order": "spins opposed in all of the Cu–Cu pairs at 2.95 Å, half at 3.14 Å, half at 5.20 Å and all at 5.23 Å", "energy_meV_per_magnetic_atom": -1.4}, {"order": "spins opposed in all of the Cu–Cu pairs at 2.95 Å, half at 3.14 Å, half at 5.20 Å and none at 5.23 Å", "energy_meV_per_magnetic_atom": -1.3}, {"order": "parallel spins", "energy_meV_per_magnetic_atom": 0}]}, "ground_state": {"method": "r²SCAN+U", "program": "dft", "energy_above_hull_meV_per_atom": 32}, "notes_on_the_results": {"notes": ["By their coarse meshes of k-points, the list's energies can be several meV off.", "The crystal's relaxation began in space group P-31m with 9 atoms in the primitive cell, and didn't keep that symmetry.", "Spins are opposed in all of the Cu–Cu pairs at 2.96 Å and in none at 3.14 Å. The spins form (010) layers 1.4 to 3.0 Å apart, two up and two down.", "This is the lowest state found from 13 collinear starts. The list's distances and energies, per Cu, are from rougher runs with fewer k-points, on the structure relaxed from parallel spins. With the two compared states relaxed and with the full k-points, this state lies 1.7 meV per Cu below parallel spins. The list leaves out further states, from −1.3 up.", "The electrons with a U may settle in several states, and this is the lowest that a search found in this cell. The orbitals with a U have less symmetry than the starting structure, and the atoms were free to follow. A run that starts from free atoms' orbitals, with high parallel spins, ends instead in a metal. That lies 107 meV per atom above the lowest state that a search of the orbitals finds, with both on a starting guess that a learned potential had relaxed and DFT hadn't."]}}